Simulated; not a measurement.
{"formula": "Fe5Si", "space_group": "Cmmm", "property": "plasma frequency and Fermi velocity", "method": {"name": "r²SCAN", "program": "The DFT code and BoltzTraP2 26.3.1", "known_error": "In our tests on 28 metals, its plasma frequencies missed the measured ones by 13% in the median and were mostly too high, most of all in the magnets Fe and FeSn, at 1.7 and 2.6 times the measured."}, "notes": ["BoltzTraP2 interpolated the bands from 1283 irreducible k-points. The sums over the Fermi surface are at 300 K, without spin–orbit coupling. The plasma frequency is Drude's, unscreened. All electrons are taken to have one mean free path λ, which isn't calculated. Correlations that make electrons heavier are left out.", "These are the figures of the magnetic order that is given, and can change much with that order.", "The remaining notes are on the crystal's structure and ground state.", "r²SCAN puts the magnetic metals Cr, Fe and Co too low in energy beside many of their compounds, so one that has been made can seem unstable, most of all where that element is among its competing phases.", "r²SCAN can give a metal moments that are too large, or that the real one lacks, and can choose the wrong order."], "caution": "The crystal's structure or ground state is in some doubt; see the notes after the results.", "structure": {"cell": {"a": 3.024, "b": 11.696, "c": 3.921}, "sites": [["Fe", "2a", 0, 0, 0], ["Fe", "4i", 0, 0.3359, 0], ["Fe", "4j", 0, 0.1657, 0.5], ["Si", "2c", 0.5, 0, 0.5]], "relaxed_in": "r²SCAN", "starting_structure": "a calculated one from the Alexandria database"}, "values": {"plasma_frequency_eV": 4.92, "rms_fermi_velocity_1e5_m_per_s": 4.18, "resistivity_times_mean_free_path_1e-16_ohm_m2": 10.1, "lowest_plasma_frequency_eV": 4.45, "highest_plasma_frequency_eV": 5.34, "resistivity_times_mean_free_path_along_best_axis_1e-16_ohm_m2": 9.34, "resistivity_times_mean_free_path_along_worst_axis_1e-16_ohm_m2": 11.9, "spin_polarisation_of_current_percent": 50}, "ground_state": {"method": "r²SCAN", "program": "dft", "energy_above_hull_meV_per_atom": 35, "magnetic_order": "ferromagnetic"}, "notes_on_the_results": {"notes": ["The plasma frequency is 5.34 eV along c, 4.93 along a and 4.45 along b, with a root mean square of 4.92.", "The resistivity times λ is 9.34 × 10⁻¹⁶ Ω m² along c, 9.49 along a and 11.9 along b, with a harmonic mean of 10.1.", "The mean plasma frequency is 4.27 eV for the majority spin and 2.45 eV for the minority spin, which add in squares. In these sums the two spins have 0.19 and 0.43 states per eV and atom, with root-mean-square velocities of 6.55 and 2.50 × 10⁵ m/s. With one relaxation time, the current's spin polarisation is 50%, in favour of the majority spin.", "The remaining notes are on the crystal's structure and ground state.", "Another structure of this formula, one from Alexandria in space group P-3m1, lies 34 meV per atom below the crystal."]}, "run_times": {"this_property": ["r²SCAN single point with band energies, 6 runs (6 atoms, 1,536 k-points, spin-polarised): from 14 s (bands at 320 k-points) to 23 s (bands at 642 k-points) on 16 vCPUs (AMD EPYC), summing to 1.8 min.", "BoltzTraP2, band interpolation and Boltzmann transport, 3 runs (6 atoms, 12 bands): from 16 s (192 irreducible k-points) to 22 s (1,283 irreducible k-points) on 4 vCPUs (Intel Xeon), summing to 58 s.", "Together these used 32 vCPU-minutes."]}}